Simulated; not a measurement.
{"formula": "Hf2MnAu", "space_group": "P4/mmm", "property": "electric field gradients and quadrupole couplings", "method": {"name": "r²SCAN", "program": "dft", "known_error": "These runs use the DFT code's usual PAW data, as the ground state did."}, "notes": ["The gradients are for atoms at rest. Vzz is the tensor's principal value of largest size. A coupling is the size of eQVzz/h, for the isotope's tabulated quadrupole moment Q (Stone, IAEA, INDC(NDS)-0833, 2021).", "Spin–orbit coupling is left out, which can move the gradients at and beside Hf and Au. In our tests it moved some heavy elements' by next to nothing, and Bi's in Bi₂Se₃ by over half.", "The gradients are those of the magnetic state, whose order, uneven filling of the orbitals or slight distortion can give a site a gradient or an asymmetry that the structure's symmetry forbids. Where it makes a site's atoms differ, the largest is given. An NQR line leaves out the hyperfine field of that order, which would split it.", "The remaining notes are on the crystal's structure and ground state.", "r²SCAN can give a metal moments that are too large, or that the real one lacks, and can choose the wrong order."], "caution": "Some of these results are doubtful; see the notes after them.", "values": {"sites": {"Hf": {"Vzz_1e21_V_per_m2": 2.62, "asymmetry": 0.0, "isotope": "177Hf", "quadrupole_coupling_size_MHz": 214, "highest_NQR_line_MHz": 45.8}, "Mn": {"Vzz_1e21_V_per_m2": 1.28, "asymmetry": 0.0, "isotope": "55Mn", "quadrupole_coupling_size_MHz": 10.2, "highest_NQR_line_MHz": 3.05}, "Au": {"Vzz_1e21_V_per_m2": -18.3, "asymmetry": 0.0, "Vzz_axis": "along c", "isotope": "197Au", "quadrupole_coupling_size_MHz": 242, "highest_NQR_line_MHz": 121}}}, "structure": {"cell": {"a": 3.222, "c": 7.133}, "sites": [["Hf", "2g", 0, 0, 0.2372], ["Mn", "1c", 0.5, 0.5, 0], ["Au", "1d", 0.5, 0.5, 0.5]], "relaxed_in": "r²SCAN", "starting_structure": "a calculated one from the Alexandria database"}, "ground_state": {"method": "r²SCAN", "program": "dft", "energy_above_hull_meV_per_atom": 91, "magnetic_order": "antiferromagnetic"}, "notes_on_the_results": {"notes": ["By Löwdin's projections in the DFT code, Au's d orbitals hold 9.52 electrons, and dxy + dx²−y² − (dxz + dyz)/2 − dz² is +0.02, with z along the axis of Vzz. These counts move charge from anions to cations, so they compare only between sites with like neighbours, and to about 0.03 electron. A positive imbalance makes Vzz more positive, but uneven p orbitals, which aren't counted, often outweigh it.", "The gradient at Au is less sure than the known error says. Those of linear gold(I) were 11 to 38% too small, and those of square-planar gold(III) up to 1.9 mm/s off, most of all where the measured one is near zero.", "At Hf and Mn, a coarser mesh of k-points may change the gradient by up to a quarter, or by 0.04 × 10²¹ V/m² where it is small."]}, "run_times": {"this_property": ["r²SCAN single point with electric field gradients (8 atoms, 2,592 k-points, spin-polarised): 2.5 min on 16 vCPUs (Intel Xeon).", "r²SCAN single point with electric field gradients on a coarser k-mesh as a check (8 atoms, 1,176 k-points, spin-polarised): 91 s on 4 vCPUs (Intel Xeon).", "r²SCAN single point (8 atoms, 576 k-points, spin-polarised): 2.5 min on 4 vCPUs (AMD EPYC).", "Together these used 56 vCPU-minutes."]}}